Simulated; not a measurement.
{"formula": "LaPdGa11", "space_group": "C2/m", "property": "plasma frequency and Fermi velocity", "method": {"name": "r²SCAN", "program": "The DFT code and BoltzTraP2 26.3.1", "known_error": "In our tests on 28 metals, its plasma frequencies missed the measured ones by 13% in the median and were mostly too high, most of all in the magnets Fe and FeSn, at 1.7 and 2.6 times the measured."}, "notes": ["BoltzTraP2 interpolated the bands from 5420 irreducible k-points. The sums over the Fermi surface are at 300 K, without spin–orbit coupling. The plasma frequency is Drude's, unscreened. All electrons are taken to have one mean free path λ, which isn't calculated. Correlations that make electrons heavier are left out."], "structure": {"cell": {"a": 5.174, "b": 12.279, "c": 7.896, "beta": 107.73}, "sites": [["La", "2a", 0, 0, 0], ["Pd", "2d", 0, 0.5, 0.5], ["Ga", "2c", 0, 0, 0.5], ["Ga", "4e", 0.25, 0.25, 0], ["Ga", "8j", 0.1214, 0.3898, 0.2338], ["Ga", "8j", 0.1973, 0.1768, 0.3651]], "relaxed_in": "r²SCAN", "starting_structure": "a calculated one from the Alexandria database"}, "values": {"plasma_frequency_eV": 5.55, "rms_fermi_velocity_1e5_m_per_s": 7.75, "resistivity_times_mean_free_path_1e-16_ohm_m2": 13.3, "lowest_plasma_frequency_eV": 4.97, "highest_plasma_frequency_eV": 6.01, "resistivity_times_mean_free_path_along_best_axis_1e-16_ohm_m2": 11.9, "resistivity_times_mean_free_path_along_worst_axis_1e-16_ohm_m2": 15.6}, "ground_state": {"method": "r²SCAN", "program": "dft", "energy_above_hull_meV_per_atom": 143, "magnetic_order": "none"}, "notes_on_the_results": {"notes": ["The plasma frequency is 6.01 eV at 4° from [101], 5.63 at 21° from [10−1] and 4.97 along b, with a root mean square of 5.55. On their own k-mesh, these sums have 0.36 states per eV and atom at the Fermi level.", "The resistivity times λ is 11.9 × 10⁻¹⁶ Ω m² at 20° from the normal to the ab plane, 13.0 at 20° from a and 15.6 along b, with a harmonic mean of 13.3."]}, "run_times": {"this_property": ["r²SCAN single point with band energies, 12 runs (13 atoms, 192 k-points): from 12 s (bands at 98 k-points) to 2.0 min (bands at 1,806 k-points) on 16 vCPUs, summing to 9.4 min.", "BoltzTraP2, band interpolation and Boltzmann transport, 4 runs (13 atoms): from 7 s (7 bands, 98 irreducible k-points) to 20 s (8 bands, 1,918 irreducible k-points) on 4 vCPUs (Intel Xeon), summing to 47 s.", "BoltzTraP2, band interpolation and Boltzmann transport (13 atoms, 8 bands, 5,420 irreducible k-points): 61 s on 32 vCPUs (AMD EPYC).", "Together these used 3.1 vCPU-hours."]}}